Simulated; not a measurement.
{"step": "SiCl3* → SiCl2* + Cl*", "face": "CoSi₂(111)", "about": "Part of a network of reactions for the thermal atomic layer deposition of CoSi2 on itself. The slab was cut from the crystal at rev-vdW-DF2's lattice (a = 5.349 Å), and is 10.7 Å thick, with its lowest 50% of atoms held and Si outermost. In rev-vdW-DF2 it had the lowest surface energy of 18 endings of 9 low-index faces that aren't polar, each in its smallest cell, at chemical potentials midway between those of the film's equilibria with its two neighbouring solids. In rev-vdW-DF2's tests of this slab with Cl, CO and an adatom, a finer k-mesh than the energies' moved an energy of adsorption by up to 0.02 eV (1.6%), a wider cell (where the site was the same) by 0.01 eV (1.2%), and more held layers by 0.09 eV (7.5%), where the percentages are of those energies' mean size.", "method": "Plane-wave PAW DFT in our DFT code. rev-vdW-DF2 made the structures and vibrations, from starts that learned potentials proposed, and r²SCAN+rVV10, optB88-vdW and RPBE are single points on those structures. optB88-vdW is close kin to rev-vdW-DF2, so their agreement shows little, and RPBE has no dispersion, so it binds large fragments too weakly. A star marks what is adsorbed. Each fragment is alone in its cell on a clean face, where a film that grows is crowded and rough. Energies are electronic, with no zero-point energy unless they say so. The slab is Co36Si72, with its lowest 54 atoms held, in a cell of 1.12 nm² by 27.5 Å, with a dipole correction. Its k-mesh is 2×2 shifted for structures and 3×3 shifted for energies, which are extrapolated from a Gaussian smearing of 0.2 eV. Each energy had a search for lower electronic states. rev-vdW-DF2's also tested for a magnet, and the other methods have spin only where it found one. Wavenumbers are with the slab held still, so by the reduced mass the stretch of a bond to one of its atoms is too low, by up to about half where that atom is much the lighter. Reactants and products are each at their lowest found, and apart, from runs that aren't among those timed here. Atoms count as bonded within 1.22 times the sum of their covalent radii plus 0.1 Å, and hollows of different stacking aren't told apart.", "search": "The learned potential PET-MAD began 18 scans and 40 guesses with the bonds half made, and refined the lowest, which it also tried at 24 other places. Another learned potential climbed from 32 copies of the lowest tops. DFT tried 2 of the lowest paths, and a lower one may exist. Moves between sites and conformers are taken to be faster than the step. One calculator jumped between all these structures, which is the likely cause of any warning on its trajectory's energy.", "known_errors": ["Against 15 barriers of small molecules on Ru, Rh, Ir and NiAl, derived from measurements (three are those of functionals that match molecular beams, one of them RPBE), the mean absolute error was 0.41 eV (46% of the mean size) in rev-vdW-DF2, 0.50 (55%) in r²SCAN+rVV10, 0.35 (39%) in optB88-vdW and 0.16 (18%) in RPBE. On average rev-vdW-DF2 put the 7 from the gas 0.56 eV (77%) too low, the 5 splittings on the surface 0.29 eV (31%) too low and the 3 recombinations 0.28 eV (22%) too high. In rev-vdW-DF2, 29 differences between them of over 0.2 eV (0.87 on average) were 58% off, and 86% had the right sign. So rev-vdW-DF2 missed our pass mark (0.2 eV and 25%, with differences under 50% off and 85% right in sign). RPBE met it. Trends between faces are barely tested. No measured case had a halogen, a precursor or a large ligand, or was on Mo or a silicide.", "A random 162 steps were searched again on PET-MAD alone, about three times as hard and from another seed. In rev-vdW-DF2 its top was over 0.1 eV lower (about 14% of a typical barrier) in 24, and that much higher in 11. Only 10 of the lower ones were converged saddles that lead to the products, and those were at most 0.5 eV lower.", "As a test of the program alone, VASP made r²SCAN+rVV10 single points on the same structures for 1099 steps of smaller fragments without spin. Its barriers differed from our DFT code's by a mean 0.004 eV (0.6% of their mean size), and by at most 0.03."], "outcome": "The top is a saddle that was converged on DFT's forces, with a negative curvature along its mode. DFT relaxations from its two sides gave the structures before and after it. Those could stop at 0.05 eV/Å, so either may be a shelf and no true minimum.", "top_above_the_reactants_eV": {"rev-vdW-DF2": 0.36, "r²SCAN+rVV10": 0.31, "optB88-vdW": 0.39, "RPBE": 0.38, "range": "0.08 eV, 22% of their mean size (0.08 eV without RPBE)"}, "reaction_energy_eV": {"rev-vdW-DF2": 0.09, "r²SCAN+rVV10": -0.09, "optB88-vdW": 0.15, "RPBE": 0.08, "range": "0.24 eV, 234% of their mean size (0.24 eV without RPBE)", "signs": "differ"}, "rates": {"about": "By transition-state theory, at kT/h over the highest in free energy of the top and the two sides, with no tunnelling, diffusion or count of equivalent paths. Where two fragments meet, a constant is per site, and is to be multiplied by both coverages. The adsorbate's atoms vibrate harmonically on a rigid slab, with imaginary modes and those under 50 cm⁻¹ raised to that, which understates the entropy of what is loosely bound.", "°C": [200, 300, 400], "forward": {"rev-vdW-DF2_zero_point_change_to_the_top_eV": -0.02, "rev-vdW-DF2_prefactor_over_the_top_at_300_°C_per_s": "4.2e+12", "log10_rate_constant_per_s": {"rev-vdW-DF2": [9.0, 9.6, 10.1], "r²SCAN+rVV10": [9.5, 10.1, 10.5], "optB88-vdW": [8.6, 9.3, 9.8], "RPBE": [8.8, 9.5, 10.0], "range": [0.9, 0.8, 0.7], "range_without_RPBE": [0.9, 0.8, 0.7]}}, "backward": {"rev-vdW-DF2_zero_point_change_to_the_top_eV": -0.01, "rev-vdW-DF2_prefactor_over_the_top_at_300_°C_per_s": "3.6e+12", "log10_rate_constant_per_s": {"rev-vdW-DF2": [9.7, 10.2, 10.6], "r²SCAN+rVV10": [8.4, 9.1, 9.7], "optB88-vdW": [10.1, 10.5, 10.8], "RPBE": [9.5, 10.0, 10.4], "range": [1.7, 1.4, 1.1], "range_without_RPBE": [1.7, 1.4, 1.1]}}}, "in_rev-vdW-DF2": {"apart": {"SiCl3*": "Si to 1 Co", "Cl*": "Cl to 1 Co and 1 Si", "SiCl2*": "Si to 1 Co and 1 Si"}, "along_the_path": {"before": {"eV_against_the_top_on_the_structures_mesh": -0.36, "parting_Cl1–Si2_Å": 2.1, "bonded": "Si to 1 Co"}, "top": {"eV_against_the_top_on_the_structures_mesh": 0.0, "parting_Cl1–Si2_Å": 2.86, "bonded": "Cl to 1 Si; Si to 1 Co and 2 Si"}, "after": {"eV_against_the_top_on_the_structures_mesh": -0.25, "parting_Cl1–Si2_Å": 3.62, "bonded": "Cl to 1 Co and 1 Si; Si to 1 Co and 1 Si"}}, "at_the_top": {"bonds_to_the_slab_Å": {"Cl1–Si(s)": [2.19], "Si2–Co(s)": [2.18], "Si2–Si(s)": [2.56, 2.85]}, "own_bonds_Å": {"Si2–Cl3": 2.07, "Si2–Cl4": 2.07}, "bader_charge_e": -0.51, "bader_charges_e": {"Cl1": -0.68, "Si2": 1.6, "Cl3": -0.71, "Cl4": -0.71}, "work_function_eV": {"clean": 5.15, "with_it": 5.26}, "d_band_centre_of_the_bonded_atoms_when_clean_eV": -1.26, "largest_move_of_a_slab_atom_Å": 0.25, "wavenumbers_cm-1": "78i 43 49 61 118 127 139 163 247 274 511 529", "structure_Å": "Cl1 0.00 0.00 2.20; Si2 2.79 0.43 1.70; Cl3 2.99 -1.28 2.85; Cl4 3.09 1.94 3.08; Si(s) 0.55 -0.31 0.10; Co(s) 2.52 0.77 -0.43; Si(s) 4.56 -0.31 0.00"}}, "run_times": ["a search for a fragment's poses with the learned potential PET-MAD (112 atoms): 697 s on 16 vCPUs (AMD EPYC).", "a search for a step's saddles with the learned potential PET-MAD (112 atoms): 1,673 s on 16 vCPUs (AMD EPYC).", "rev-vdW-DF2 search for a saddle and its ends in our DFT code, with the learned potential PET-MAD choosing the steps, 2 runs (112 atoms): 514 to 588 s each on 16 vCPUs (AMD EPYC).", "rev-vdW-DF2 relaxation of a slab in our DFT code (108 atoms): 32 s on 16 vCPUs (AMD EPYC).", "rev-vdW-DF2 single point on a slab in our DFT code, with a search for lower electronic states, 3 runs (108 to 112 atoms): 19 to 324 s each on 16 vCPUs (AMD EPYC).", "r²SCAN+rVV10 single point on a slab in our DFT code, with a search for lower electronic states, 2 runs (108 to 112 atoms): 115 to 246 s each on 16 vCPUs (AMD EPYC).", "optB88-vdW single point on a slab in our DFT code, with a search for lower electronic states, 2 runs (108 to 112 atoms): 45 to 76 s each on 16 vCPUs (AMD EPYC).", "RPBE single point on a slab in our DFT code, with a search for lower electronic states, 2 runs (108 to 112 atoms): 34 to 56 s each on 16 vCPUs (AMD EPYC).", "searches for saddles and their ends with a learned potential, and not DFT (112 atoms): 31 s on one shared H100.", "rev-vdW-DF2 force constants of an adsorbate by finite differences in our DFT code (112 atoms): 472 s on 16 vCPUs (AMD EPYC)."]}